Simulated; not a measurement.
{"formula": "CuInSeS", "space_group": "Cc", "property": "effective masses", "method": {"name": "r²SCAN without spin–orbit coupling or phonons, as the bare bands' conductivity masses, averaged over each edge's carriers at 300 K", "program": "The DFT code and BoltzTraP2 26.3.1"}, "notes": ["A carrier's mass is the harmonic mean over directions.", "The distance to the next band is the least at one k-point, among the states within 0.1 eV of the edge.", "A density-of-states mass gives the effective density of states at 300 K, and can lie under the conductivity mass where a band isn't parabolic.", "Spin–orbit coupling on its heavy atoms can change the masses markedly.", "The remaining notes are on the crystal's structure and ground state.", "r²SCAN puts Cu's and Ag's filled d levels too high, so such a compound's gap is typically 0.6 to 1.1 eV too narrow, and can close."], "caution": "Some of these results are doubtful; see the notes after them.", "structure": {"cell": {"a": 8.006, "b": 8.007, "c": 6.958, "beta": 125.06}, "sites": [["Cu", "4a", 0, 0.1088, 0], ["In", "4a", 0.0193, 0.3709, 0.4992], ["Se", "4a", 0.3713, 0.1419, 0.2489], ["S", "4a", 0.401, 0.3873, 0.7497]], "relaxed_in": "r²SCAN", "starting_structure": "a calculated one from the Open Quantum Materials Database"}, "values": {"electron_mass_mₑ": 0.079, "electron_masses_by_direction_mₑ": {"at 14° from a": 0.076, "along b": 0.078, "at 14° from the normal to the ab plane": 0.083}, "electron_density_of_states_mass_mₑ": 0.069, "effective_density_of_conduction_states_at_300_K_per_cm3": 4.5e+17, "conduction_bottom_at": "Γ", "distance_to_the_next_conduction_band_eV": 1.8, "hole_mass_mₑ": 0.88, "hole_masses_by_direction_mₑ": {"at 12° from c": 0.55, "along b": 1.1, "at 12° from the normal to the bc plane": 1.5}, "hole_density_of_states_mass_mₑ": 1.6, "effective_density_of_valence_states_at_300_K_per_cm3": 4.9e+19, "valence_top_at": "Γ", "distance_to_the_next_valence_band_eV": 0.0}, "ground_state": {"method": "r²SCAN", "program": "dft", "energy_above_hull_meV_per_atom": 2, "magnetic_order": "none"}, "notes_on_the_results": {"notes": ["The gap of these bands, 0.25 eV, is well under HSE06's with spin–orbit coupling, 0.97, so a light band's mass is probably too light."], "on_the_method": {"known_error": "These bands' gap is far from HSE06's, which our tests don't cover, and a light band's mass can then be off by a factor of two or more."}}, "run_times": {"this_property": ["r²SCAN single point with band energies, 2 runs (8 atoms, 128 k-points): 12 s (bands at 1 k-point) and 22 s (bands at 86 k-points) on 4 vCPUs (AMD EPYC).", "r²SCAN single point with band energies, 4 runs (8 atoms, 128 k-points): from 14 s (bands at 320 k-points) to 20 s (bands at 279 k-points) on 16 vCPUs (AMD EPYC), summing to 65 s.", "BoltzTraP2, band interpolation and Boltzmann transport (8 atoms, 4 bands, 605 irreducible k-points): 5 s on 4 vCPUs (Intel Xeon).", "Together these used 20 vCPU-minutes."]}}